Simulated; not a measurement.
{"formula": "KWCl6", "space_group": "C2/c", "property": "magnetic ordering temperature, exchange couplings and magnons", "method": {"name": "r²SCAN+U+rVV10 (U = 3 eV on W) fit to collinear orders' energies, with a classical Monte Carlo", "program": "The DFT code and UppASD 6.0.2", "known_error": "On oxides and fluorides with a U it was mostly too low, and came within a quarter of the measured ordering temperature for 7 of 9 in our first test but only 1 of 11 in a second, where it gave 0.1 to 2 times the measured one, and it was far too high for a ferromagnetic iodide."}, "notes": ["These values belong to the calculated collinear order, which may well not be the real one, and another order would have others.", "The couplings are from the energies of collinear orders, with the relaxed crystal held. 14 runs were made, in cells of up to 32 atoms. The k-meshes have 12 to 24 points.", "The magnons are from linear spin-wave theory without anisotropy.", "The Curie–Weiss temperature is much rougher than an ordering temperature, and can have the wrong sign where couplings compete.", "A coupling's neighbours are the number of such pairs that an atom of its first site has, on average.", "With the same couplings, quantum spins S would have mean-field and Curie–Weiss temperatures (S + 1)/S times as large as these classical ones.", "With a U the couplings and magnons may still be too strong. Classical spins order too low, which can hide that in the temperature.", "The values leave out spin–orbit coupling.", "The remaining notes are on the crystal's structure and ground state.", "The magnetic orders were compared without spin–orbit coupling, which is strong on W, and can change which is lowest.", "r²SCAN+U+rVV10 can choose the wrong magnetic order, or give one to a crystal that really has none.", "A U can give moments to a compound with one d electron that really has none, as it does the metal SrVO₃, and VO₂, whose ions really pair."], "caution": "The crystal's structure or ground state is in some doubt; see the notes after the results.", "structure": {"cell": {"a": 9.623, "b": 8.368, "c": 10.903, "beta": 95.78}, "sites": [["K", "4e", 0, 0.5041, 0.25], ["W", "4c", 0.25, 0.25, 0], ["Cl", "8f", 0.0285, 0.1758, 0.9199], ["Cl", "8f", 0.1813, 0.4803, 0.5101], ["Cl", "8f", 0.1899, 0.2024, 0.202]], "relaxed_in": "r²SCAN+U+rVV10 (U = 3 eV on W)", "starting_structure": "a calculated one from the Alexandria database"}, "values": {"neel_temperature_K": 3.6, "mean_field_temperature_K": 5.1, "curie_weiss_temperature_K": -3.4, "model_keeps_the_order": true, "magnon_bandwidth_meV": 3.1, "fastest_magnon_speed_km_per_s": 1.9, "slowest_magnon_speed_km_per_s": 0.66, "mean_spins_with_what_they_induce_μB": {"W": 1.0}, "chief_couplings": [{"pair": "W–W", "distance_Å": 6.38, "neighbours": 2, "spins": "parallel", "J_meV": 0.07}, {"pair": "W–W", "distance_Å": 6.38, "neighbours": 2, "spins": "parallel", "J_meV": 0.04}, {"pair": "W–W", "distance_Å": 6.87, "neighbours": 4, "spins": "opposed", "J_meV": -0.27}, {"pair": "W–W", "distance_Å": 6.9, "neighbours": 2, "spins": "opposed", "J_meV": 0.05}, {"pair": "W–W", "distance_Å": 7.63, "neighbours": 2, "spins": "opposed", "J_meV": -0.05}]}, "ground_state": {"method": "r²SCAN+U+rVV10", "program": "dft", "energy_above_hull_meV_per_atom": 0, "magnetic_order": "antiferromagnetic"}, "notes_on_the_results": {"notes": ["They are fitted to E = −Σ J e·e over pairs of unit vectors, so a positive J favours parallel spins. There are 6 couplings, out to 8.4 Å, which take in those of longer bonds. Of the couplings, 1 is too small to tell from none, and taken as none. The fit misses the energies by 0.01 meV per spin, where those energies span 1.3 meV per spin.", "All of one atom's couplings add up to: W +1.32 meV. In such a sum each counts as positive where it favours this order. In the model, parallel spins lie 1.1 meV per spin above this order, with the structure held.", "In the model this order is stable against every small turn, so no spiral, canting or other order lies lower.", "The remaining notes are on the crystal's structure and ground state.", "The crystal's relaxation moved far from the starting structure.", "The gap in r²SCAN+U+rVV10 may be too narrow, but a U on Mo or W can also open a gap in a crystal that is really a metal."]}, "run_times": {"this_property": ["r²SCAN+U+rVV10 single point, 14 runs (spin-polarised): from 12 s (16 atoms, 24 k-points) to 55 s (32 atoms, 12 k-points) on 16 vCPUs (Intel Xeon), summing to 7.2 min.", "UppASD, classical Heisenberg Monte Carlo temperature scan with the model's ground state and spin waves (2 spins and 12 couplings per cell, supercells of some thousands of spins): 20 s on 16 vCPUs (AMD EPYC).", "Together these used 2.0 vCPU-hours."]}}